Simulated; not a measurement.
{"formula": "Tm(OH)2Cl", "space_group": "Pnma", "property": "phonon spectrum", "method": {"name": "harmonic phonons by finite displacements in r²SCAN+rVV10", "program": "Our DFT code for the forces and phonopy 4.13 for the interpolation, with our own scripts for the force constants and sums", "known_error": "In our tests of r²SCAN on insulators without moments, the highest optical frequency at Γ, without any longitudinal shift, was typically 1.3% from the measured one (91 crystals) and the entropy at 298 K 1.2% (62), with nine in ten within about 6 and 4%, but one soft polar mode was 30% too low."}, "notes": ["The force constants are from frozen waves at 8 distinct wavevectors, on a superlattice that is at least 7 Å across.", "The LO–TO splitting is from Born charges and ε∞ found by perturbation theory in our DFT code with r²SCAN.", "The optical frequencies at Γ are without the shift of the longitudinal modes.", "The sums over the modes are given whether or not the crystal survives to each temperature, and leave out anharmonicity and thermal expansion.", "The sums also lack the part of the 4f electrons that are held in the core.", "An instability between the calculated wavevectors could be missed, as could a weak one to a uniform strain.", "The Debye temperature is that of a Debye spectrum with the same mean frequency, and can lie far from the usual one, which rests on the sound waves.", "The dispersion's lines are in the reciprocal axes of the conventional cell, and run from Γ up to the wave that doubles the primitive cell. A point with * is interpolated, which is least sure for the lowest branches, and can make a real mode imaginary. At ζ = 0 the longitudinal modes have their shift for that direction. On a superlattice under 10 Å across, a low mode with * can be off by half or more, as one was in our test of HfVGe.", "Wavevectors q are in the reciprocal axes of the conventional cell.", "Our tests of these vibrations against measurement had no crystal with a partly filled 4f shell in the core.", "The remaining notes are on the crystal's structure and ground state.", "Tm is calculated as trivalent, with its 4f electrons held in the core, so their moment and levels are left out. Its PAW file is pslibrary's, regenerated with an added f projector that was set by agreement with VASP.", "Tm's empty 4f level may really lie below the conduction band, and narrow the gap.", "The gap in r²SCAN+rVV10 is usually too narrow, unless a real 4f level lies inside it."], "caution": "Some of these results are doubtful; see the notes after them.", "structure": {"cell": {"a": 12.533, "b": 3.511, "c": 6.114}, "sites": [["Tm", "4c", 0.054, 0.25, 0.2495], ["O", "4c", 0.0464, 0.25, 0.6309], ["O", "4c", 0.4197, 0.25, 0.5006], ["H", "4c", 0.1176, 0.25, 0.6928], ["H", "4c", 0.3463, 0.25, 0.4506], ["Cl", "4c", 0.2866, 0.25, 0.8913]], "relaxed_in": "r²SCAN+rVV10", "starting_structure": "a measured one from the Crystallography Open Database"}, "values": {"has_imaginary_modes": false, "highest_frequency_cm-1": 3708, "optical_frequencies_at_gamma_cm-1": [37, 45, 72, 102, 104, 108, 110, 116, 118, 133, 134, 145, 149, 159, 162, 166, 173, 197, 202, 205, 237, 275, 276, 295, 295, 327, 330, 331, 331, 332, 334, 369, 375, 384, 384, 398, 399, 409, 426, 437, 438, 457, 460, 484, 498, 604, 604, 629, 631, 748, 749, 751, 756, 760, 763, 767, 772, 829, 841, 855, 855, 3653, 3655, 3656, 3658, 3684, 3686, 3689, 3707], "highest_longitudinal_frequency_at_gamma_cm-1": 3708, "frequencies_at_zone_boundary_cm-1": {"q = (1/2, 0, 0)": [25, 25, 30, 30, 50, 50, 105, 105, 108, 108, 117, 117, 133, 133, 147, 147, 163, 163, 171, 171, 202, 202, 246, 246, 276, 276, 295, 295, 328, 328, 330, 330, 333, 333, 372, 372, 384, 384, 399, 399, 425, 425, 437, 437, 458, 458, 498, 498, 604, 604, 631, 631, 748, 748, 753, 753, 761, 761, 770, 770, 840, 840, 854, 854, 3654, 3654, 3659, 3659, 3688, 3688, 3708, 3708], "q = (0, 0, 1/2)": [50, 50, 74, 74, 77, 77, 85, 85, 126, 126, 136, 136, 136, 136, 142, 142, 143, 143, 147, 147, 196, 196, 208, 208, 278, 278, 312, 312, 319, 319, 342, 342, 355, 355, 376, 376, 388, 388, 391, 391, 431, 431, 434, 434, 470, 470, 477, 477, 608, 608, 626, 626, 759, 759, 765, 765, 788, 788, 800, 800, 830, 830, 838, 838, 3654, 3654, 3659, 3659, 3686, 3686, 3692, 3692], "q = (1/2, 0, 1/2)": [53, 53, 71, 71, 79, 79, 82, 82, 127, 127, 135, 135, 136, 136, 143, 143, 143, 143, 147, 147, 197, 197, 206, 206, 278, 278, 312, 312, 319, 319, 342, 342, 354, 354, 376, 376, 388, 388, 391, 391, 432, 432, 433, 433, 471, 471, 476, 476, 608, 608, 625, 625, 760, 760, 765, 765, 793, 793, 794, 794, 830, 830, 838, 838, 3654, 3654, 3659, 3659, 3688, 3688, 3690, 3690], "q = (0, 1/2, 0)": [75, 75, 82, 82, 122, 122, 123, 123, 140, 140, 142, 142, 171, 171, 178, 178, 182, 182, 183, 183, 202, 202, 203, 203, 276, 276, 276, 276, 336, 336, 338, 338, 352, 352, 358, 358, 395, 395, 399, 399, 437, 437, 439, 439, 457, 457, 458, 458, 665, 665, 669, 669, 716, 716, 717, 717, 818, 818, 824, 824, 867, 867, 867, 867, 3655, 3655, 3656, 3656, 3676, 3676, 3676, 3676], "q = (1/2, 1/2, 0)": [79, 79, 79, 79, 123, 123, 123, 123, 141, 141, 141, 141, 174, 174, 174, 174, 182, 182, 182, 182, 202, 202, 202, 202, 276, 276, 276, 276, 337, 337, 337, 337, 355, 355, 355, 355, 397, 397, 397, 397, 438, 438, 438, 438, 458, 458, 458, 458, 667, 667, 667, 667, 716, 716, 716, 716, 821, 821, 821, 821, 867, 867, 867, 867, 3655, 3655, 3655, 3655, 3676, 3676, 3676, 3676], "q = (0, 1/2, 1/2)": [83, 83, 83, 83, 112, 112, 112, 112, 132, 132, 133, 133, 178, 178, 182, 182, 182, 182, 187, 187, 200, 200, 206, 206, 285, 285, 293, 293, 308, 308, 312, 312, 365, 365, 369, 369, 402, 402, 403, 403, 412, 412, 415, 415, 473, 473, 476, 476, 677, 677, 682, 682, 690, 690, 691, 691, 816, 816, 816, 816, 884, 884, 886, 886, 3655, 3655, 3656, 3656, 3676, 3676, 3676, 3676], "q = (1/2, 1/2, 1/2)": [83, 83, 83, 83, 112, 112, 112, 112, 133, 133, 133, 133, 180, 180, 180, 180, 184, 184, 184, 184, 203, 203, 203, 203, 289, 289, 289, 289, 310, 310, 310, 310, 367, 367, 367, 367, 403, 403, 403, 403, 414, 414, 414, 414, 475, 475, 475, 475, 680, 680, 680, 680, 691, 691, 691, 691, 816, 816, 816, 816, 885, 885, 885, 885, 3655, 3655, 3655, 3655, 3676, 3676, 3676, 3676]}, "dispersion_cm-1": {"(ζ, 0, 0)": {"ζ = 0": [0, 0, 0, 37, 45, 72, 102, 104, 108, 110, 116, 118, 133, 134, 145, 149, 162, 166, 167, 173, 202, 205, 237, 253, 275, 276, 295, 295, 327, 330, 331, 331, 332, 334, 369, 375, 384, 384, 398, 399, 425, 426, 437, 438, 457, 460, 498, 499, 604, 604, 629, 631, 748, 749, 751, 756, 760, 763, 767, 772, 838, 841, 855, 855, 3653, 3656, 3658, 3660, 3686, 3689, 3707, 3708], "ζ = 1/4*": [13, 16, 27, 34, 41, 67, 103, 105, 107, 110, 116, 117, 133, 134, 145, 149, 162, 164, 169, 172, 202, 204, 239, 251, 275, 276, 295, 295, 327, 330, 331, 331, 333, 334, 370, 374, 384, 384, 398, 399, 425, 426, 437, 438, 457, 459, 498, 499, 604, 604, 630, 631, 748, 749, 752, 755, 760, 762, 768, 771, 838, 841, 855, 855, 3653, 3655, 3658, 3660, 3687, 3688, 3707, 3708], "ζ = 1/2": [25, 25, 30, 30, 50, 50, 105, 105, 108, 108, 117, 117, 133, 133, 147, 147, 163, 163, 171, 171, 202, 202, 246, 246, 276, 276, 295, 295, 328, 328, 330, 330, 333, 333, 372, 372, 384, 384, 399, 399, 425, 425, 437, 437, 458, 458, 498, 498, 604, 604, 631, 631, 748, 748, 753, 753, 761, 761, 770, 770, 840, 840, 854, 854, 3654, 3654, 3659, 3659, 3688, 3688, 3708, 3708]}, "(0, ζ, 0)": {"ζ = 0": [0, 0, 0, 37, 45, 72, 102, 104, 108, 110, 116, 118, 134, 145, 149, 159, 162, 164, 166, 173, 197, 202, 205, 237, 275, 295, 295, 312, 327, 330, 331, 331, 334, 366, 369, 375, 384, 384, 398, 399, 409, 426, 437, 438, 457, 460, 484, 498, 604, 629, 631, 720, 748, 749, 751, 760, 761, 763, 767, 772, 829, 841, 855, 855, 3653, 3655, 3656, 3658, 3684, 3686, 3689, 3707], "ζ = 1/4*": [51, 60, 71, 74, 95, 98, 120, 122, 126, 127, 148, 152, 152, 153, 154, 159, 174, 175, 178, 186, 192, 194, 195, 197, 286, 291, 298, 298, 311, 312, 343, 344, 354, 355, 359, 360, 401, 402, 410, 410, 425, 425, 429, 434, 456, 456, 467, 468, 642, 651, 686, 691, 716, 716, 722, 730, 800, 803, 810, 822, 840, 846, 852, 860, 3653, 3653, 3655, 3658, 3680, 3680, 3681, 3689], "ζ = 1/2": [75, 75, 82, 82, 122, 122, 123, 123, 140, 140, 142, 142, 171, 171, 178, 178, 182, 182, 183, 183, 202, 202, 203, 203, 276, 276, 276, 276, 336, 336, 338, 338, 352, 352, 358, 358, 395, 395, 399, 399, 437, 437, 439, 439, 457, 457, 458, 458, 665, 665, 669, 669, 716, 716, 717, 717, 818, 818, 824, 824, 867, 867, 867, 867, 3655, 3655, 3656, 3656, 3676, 3676, 3676, 3676]}, "(0, 0, ζ)": {"ζ = 0": [0, 0, 0, 37, 45, 73, 102, 104, 108, 110, 116, 133, 134, 135, 145, 149, 159, 162, 166, 173, 197, 202, 216, 237, 275, 276, 295, 327, 330, 331, 331, 331, 332, 334, 375, 384, 384, 398, 399, 402, 409, 430, 437, 438, 457, 460, 484, 498, 604, 604, 629, 631, 749, 751, 756, 760, 763, 767, 772, 819, 829, 841, 855, 855, 3653, 3655, 3658, 3659, 3684, 3686, 3689, 3707], "ζ = 1/4*": [27, 42, 54, 60, 66, 67, 99, 100, 103, 109, 125, 132, 137, 138, 142, 148, 151, 156, 159, 164, 196, 202, 211, 214, 276, 276, 319, 320, 320, 320, 337, 339, 340, 350, 376, 382, 386, 386, 386, 401, 425, 431, 435, 437, 460, 463, 483, 487, 606, 606, 627, 629, 754, 758, 766, 768, 769, 774, 776, 815, 828, 836, 848, 848, 3653, 3655, 3658, 3659, 3685, 3686, 3689, 3701], "ζ = 1/2": [50, 50, 74, 74, 77, 77, 85, 85, 126, 126, 136, 136, 136, 136, 142, 142, 143, 143, 147, 147, 196, 196, 208, 208, 278, 278, 312, 312, 319, 319, 342, 342, 355, 355, 376, 376, 388, 388, 391, 391, 431, 431, 434, 434, 470, 470, 477, 477, 608, 608, 626, 626, 759, 759, 765, 765, 788, 788, 800, 800, 830, 830, 838, 838, 3654, 3654, 3659, 3659, 3686, 3686, 3692, 3692]}}, "density_of_states": {"bin_width_cm-1": 200, "percent_of_modes": [31, 23, 13, 12, 10, 0, 0, 0, 0, 0, 0, 0, 0, 0, 0, 0, 0, 0, 11]}, "mean_frequency_cm-1": 749, "mean_frequency_by_element_cm-1": {"Tm": 131, "O": 446, "H": 1649, "Cl": 173}, "debye_temperature_of_the_mean_frequency_K": 1437, "widest_gap_cm-1": 2767, "branch_groups": [{"branches": 24, "range_cm-1": [0, 253], "kinetic_energy_percent": {"Cl": 48, "Tm": 47}}, {"branches": 24, "range_cm-1": [274, 499], "kinetic_energy_percent": {"O": 89}}, {"branches": 16, "range_cm-1": [604, 886], "kinetic_energy_percent": {"H": 93}}, {"branches": 4, "range_cm-1": [3653, 3660], "kinetic_energy_percent": {"H": 94}}, {"branches": 4, "range_cm-1": [3676, 3708], "kinetic_energy_percent": {"H": 94}}], "zero_point_energy_meV_per_atom": 139.3, "vibrational_free_energy_meV_per_atom": {"50 K": 139, "100 K": 138, "200 K": 129, "298 K": 114, "600 K": 37, "1000 K": -114}, "vibrational_entropy_J_per_K_mol_atoms": {"50 K": 1.4, "100 K": 4.8, "200 K": 11.8, "298 K": 17.6, "600 K": 30.6, "1000 K": 41.3}, "isochoric_heat_capacity_J_per_K_mol_atoms": {"50 K": 2.9, "100 K": 7.2, "200 K": 13.0, "298 K": 16.3, "600 K": 20.2, "1000 K": 21.8}, "isochoric_specific_heat_at_298_K_J_per_g_K": 0.411, "mean_on_site_force_constant_N_per_m": {"Tm": 235, "O": 392, "H": 273, "Cl": 70}, "rms_displacement_along_one_axis_at_298_K_Å": {"Tm": 0.075, "O": 0.085, "H": 0.156, "Cl": 0.101}, "rms_displacement_along_one_axis_at_0_K_Å": {"Tm": 0.032, "O": 0.056, "H": 0.137, "Cl": 0.055}, "rms_displacement_by_axis_at_298_K_Å": {"Tm": {"a": 0.09, "b": 0.063, "c": 0.071}, "O": {"a": 0.088, "b": 0.085, "c": 0.081}, "H": {"a": 0.12, "b": 0.179, "c": 0.163}, "Cl": {"a": 0.097, "b": 0.096, "c": 0.11}}}, "ground_state": {"method": "r²SCAN+rVV10", "program": "our DFT code", "energy_above_hull_meV_per_atom": 0, "magnetic_order_without_4f_moments": "none"}, "notes_on_the_results": {"notes": ["The zone's boundary is listed only where a wave doubles the cell. The softest mode there has 76% of its kinetic energy on Tm, 13% on O and 10% on Cl, and moves the atoms mostly along c.", "The displacements are rough, since they rest on long waves that slide layers, chains or molecules past one another."]}, "run_times": {"this_property": ["Our DFT code, r²SCAN+rVV10 single point (24 atoms, 48 k-points): 17 s on 4 vCPUs (AMD EPYC).", "Our DFT code, r²SCAN+rVV10 single point, 98 runs: from 8 s (24 atoms, 48 k-points) to 41 s (48 atoms, 24 k-points) on 16 vCPUs, summing to 29 min.", "Our DFT code, r²SCAN DFPT permittivity and Born charges with their ground state (24 atoms, 36 k-points, 144-point k-mesh for the field's response in a reduced basis): 79 s on 16 vCPUs (AMD EPYC).", "phonopy, phonon spectrum and thermal properties from given force constants (24 atoms): 5 s on 4 vCPUs (AMD EPYC).", "phonopy, phonon density of states from given force constants (24 atoms): 3 s on 4 vCPUs (AMD EPYC).", "phonopy, phonon dispersion from given force constants (24 atoms): 2 s on 4 vCPUs (AMD EPYC).", "Together these used 8.2 vCPU-hours."]}}